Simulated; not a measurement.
{"layers_of": "BH", "formula": "BH", "series": "Only the coverage changes.", "face": "Mo(111)", "about": "Part of a network of reactions for the thermal atomic layer deposition of Mo on itself. The slab was cut from the crystal at rev-vdW-DF2's lattice (a = 3.149 Å), and is 9.7 Å thick, with its lowest 50% of atoms held. In rev-vdW-DF2 its surface energy is 8% above that of the lowest face that was tried, (110). In rev-vdW-DF2's tests of this slab with Cl, CO and an adatom, a finer k-mesh than the energies' moved an energy of adsorption by up to 0.03 eV (1.5%), a wider cell (where the site was the same) by 0.010 eV (0.6%), and more held layers by 0.06 eV (3.7%), where the percentages are of those energies' mean size.", "method": "Plane-wave PAW DFT in our DFT code. rev-vdW-DF2 made the structures and vibrations, from starts that learned potentials proposed, and r²SCAN+rVV10, optB88-vdW and RPBE are single points on those structures. optB88-vdW is close kin to rev-vdW-DF2, so their agreement shows little. RPBE has no dispersion, so it binds large fragments too weakly, to the slab and to each other. A star marks what is adsorbed. Energies are electronic, with no zero-point energy unless they say so. PET-MAD ran with D3 dispersion. The slab is Mo84, with its lowest 42 atoms held, in a cell of 1.20 nm² by 27.5 Å, with a dipole correction. Its k-mesh is 2×2 shifted for structures and 3×3 shifted for energies, which are extrapolated from a Gaussian smearing of 0.2 eV. Each energy had a search for lower electronic states. rev-vdW-DF2's also tested for a magnet, and the other methods have spin only where it found one. Each layer is the lowest that was found with every copy whole and touching the slab, and with no atom of the slab over about 1.8 Å from its site. It has to repeat with the cell, so an order that doesn't fit is missed. Copies may not come within bonding distance, of about 1.25 single bonds, except by metal, Si or B atoms, or as bare P. Nothing here tests a layer against breaking up, or against a compound of the film.", "known_errors": ["Against 9 binding energies of H, O and small molecules on Ru, Rh and Ir, derived from measurements, the mean absolute error was 0.33 eV (29% of the mean size) in rev-vdW-DF2, 0.49 (43%) in r²SCAN+rVV10, 0.33 (29%) in optB88-vdW and 0.29 (25%) in RPBE. In rev-vdW-DF2, all of them were too strong. RPBE's error is mostly that of NH₃ and two alkanes, which it binds too weakly or not at all. In rev-vdW-DF2, 7 differences between them of over 0.2 eV (0.61 on average) were 25% off, and 100% had the right sign. So rev-vdW-DF2 missed our pass mark (0.2 eV and 25%, with differences under 50% off and 85% right in sign). Trends between faces are barely tested. No measured case had a halogen, a precursor or a large ligand, or was on Mo or a compound.", "Against the 7 densest layers seen in vacuum on Ru and Rh, the mean absolute error was 0.10 of a layer (17% of the mean size) in rev-vdW-DF2, 0.14 (23%) in r²SCAN+rVV10, 0.10 (17%) in optB88-vdW and 0.08 (14%) in RPBE. Ours end where one more molecule binds by under 30 kT, partly at assumed temperatures, and Cl's and Br's were 56% and 31% too dense in rev-vdW-DF2, though slow sticking may limit the measured ones. Against 2 measured falls of binding with coverage on Ru, the mean absolute error was 0.18 eV (41% of the mean size) in rev-vdW-DF2, 0.15 (34%) in r²SCAN+rVV10, 0.18 (40%) in optB88-vdW and 0.07 (16%) in RPBE. So rev-vdW-DF2 met our pass mark (20% in the layers, and 0.2 eV and 50% in the falls). No measured case was of a large ligand, or on Mo or a compound.", "For 42 random fragments and faces, a search twice as long from another seed differed by 0.010 eV a copy on average over 216 counts (4% of their mean change with coverage), and 0.24 at worst, where no atom of the slab had moved by over 0.8 Å. Where one had, it was 0.037 eV a copy on average over 69 counts (11% of their mean change with coverage), and 0.23 at worst.", "In 54 random cases with no spin in the narrower cells, VASP's r²SCAN+rVV10 gave the changes in a copy's mean energy with coverage within 0.011 eV of this program's on average (2.4% of their mean size), and 0.05 eV at worst."], "search": "At each count the learned potential PET-MAD began 64 to 128 relaxations, of ordered and random arrangements and of changes to the lowest. Another learned potential also ranked the lowest, with short anneals. DFT relaxed up to 4 of each count, and a lower one may exist.", "reaction": "BH3(g) → BH* + H2(g)", "how_to_read": "A further copy's energy is the mean for those added since the row before. Structures have z from the clean slab's highest atom. Distances between copies leave out H. Only the last listed copy vibrates, with everything else still, and it needn't be a typical one.", "clean_face_in_rev-vdW-DF2": {"sides_Å": [[11.78, 0.0], [-5.89, 10.2]], "repeats_of_its_smallest_cell": 7, "work_function_eV": 4.27, "highest_atoms_Å": "Mo 2.52 6.31 -1.44; Mo 5.88 3.40 -1.44; Mo 9.25 0.48 -1.44; Mo -1.69 4.86 -1.44; Mo 1.68 1.94 -1.44; Mo -0.85 9.23 -1.44; Mo 6.72 7.77 -1.44; Mo -0.01 6.80 -0.72; Mo 3.36 3.88 -0.72; Mo 6.73 0.97 -0.72; Mo 7.57 5.34 -0.72; Mo -0.85 2.43 -0.72; Mo -3.37 9.71 -0.72; Mo 4.20 8.26 -0.72; Mo 1.67 8.74 0.00; Mo 5.04 5.83 0.00; Mo 8.41 2.91 0.00; Mo -2.53 7.28 0.00; Mo 0.83 4.37 0.00; Mo 4.20 1.45 0.00; Mo -0.01 0.00 0.00"}, "layers": [{"copies": 1, "per_nm²": 0.8, "each_further_copy_eV": {"rev-vdW-DF2": -1.81, "r²SCAN+rVV10": -1.95, "optB88-vdW": -1.62, "RPBE": -1.5, "range": "0.45 eV, 26% of their mean size (0.33 eV without RPBE)", "signs": "agree"}, "in_rev-vdW-DF2": {"copies_by_their_bonds": {"B to 4 Mo; H to 1 Mo": 1}, "bonds_to_the_slab_Å": {"B–Mo": "2.19 to 2.43", "H–Mo": "2.09"}, "mean_bader_charge_e": -0.76, "work_function_eV": 4.3, "largest_move_of_a_slab_atom_Å": 0.16, "the_last_copy's_wavenumbers_cm-1": "199 335 498 503 708 2098", "structure_Å": "B -1.39 5.28 0.52; H -1.98 5.79 1.51"}}, {"copies": 3, "per_nm²": 2.5, "each_further_copy_eV": {"rev-vdW-DF2": -2.32, "r²SCAN+rVV10": -2.46, "optB88-vdW": -2.12, "RPBE": -1.97, "range": "0.49 eV, 22% of their mean size (0.34 eV without RPBE)", "signs": "agree"}, "mean_of_all_copies_eV": {"rev-vdW-DF2": -2.15, "r²SCAN+rVV10": -2.29, "optB88-vdW": -1.96, "RPBE": -1.82}, "in_rev-vdW-DF2": {"copies_by_their_bonds": {"B to 4 Mo; H to 1 Mo": 3}, "bonds_to_the_slab_Å": {"B–Mo": "2.24 to 2.38", "H–Mo": "1.97 to 2.05"}, "to_the_nearest_other_copy_Å": "1.70 to 4.35", "contacts_of_bonding_length_between_copies": {"B–B": 1}, "mean_bader_charge_e": -0.7, "work_function_eV": 4.44, "largest_move_of_a_slab_atom_Å": 0.19, "the_last_copy's_wavenumbers_cm-1": "241 383 490 519 817 2059", "structure_Å": "B 2.92 5.50 0.71; H 3.81 5.78 1.58; B 1.64 6.62 0.70; H 1.80 7.54 1.58; B 8.63 0.62 0.56; H 8.89 1.41 1.51"}}, {"copies": 7, "per_nm²": 5.8, "each_further_copy_eV": {"rev-vdW-DF2": -2.37, "r²SCAN+rVV10": -2.49, "optB88-vdW": -2.17, "RPBE": -2.0, "range": "0.49 eV, 22% of their mean size (0.32 eV without RPBE)", "signs": "agree"}, "mean_of_all_copies_eV": {"rev-vdW-DF2": -2.27, "r²SCAN+rVV10": -2.4, "optB88-vdW": -2.08, "RPBE": -1.92}, "in_rev-vdW-DF2": {"copies_by_their_bonds": {"B to 4 Mo; H to 1 Mo": 7}, "bonds_to_the_slab_Å": {"B–Mo": "2.18 to 2.46", "H–Mo": "1.95 to 2.05"}, "to_the_nearest_other_copy_Å": "1.70 to 3.33", "contacts_of_bonding_length_between_copies": {"B–B": 3}, "mean_bader_charge_e": -0.67, "work_function_eV": 4.66, "largest_move_of_a_slab_atom_Å": 0.23, "the_last_copy's_wavenumbers_cm-1": "372 479 585 664 1111 1954", "structure_Å": "B 6.56 3.96 0.71; H 7.27 3.39 1.61; B 8.34 0.60 0.73; H 8.11 -0.31 1.60; B -4.35 8.39 0.74; H -3.62 7.82 1.63; B 9.96 1.10 0.73; H 10.65 0.46 1.61; B -2.03 4.88 0.49; H -2.01 5.66 1.50; B 5.83 7.79 0.73; H 5.66 6.87 1.61; B 4.93 3.49 0.74; H 4.72 2.58 1.62"}}, {"copies": 10, "per_nm²": 8.3, "each_further_copy_eV": {"rev-vdW-DF2": -2.14, "r²SCAN+rVV10": -2.26, "optB88-vdW": -1.94, "RPBE": -1.76, "range": "0.50 eV, 25% of their mean size (0.32 eV without RPBE)", "signs": "agree"}, "mean_of_all_copies_eV": {"rev-vdW-DF2": -2.23, "r²SCAN+rVV10": -2.36, "optB88-vdW": -2.04, "RPBE": -1.88}, "in_rev-vdW-DF2": {"copies_by_their_bonds": {"B to 4 Mo; H to 1 Mo": 8, "B to 6 Mo": 2}, "bonds_to_the_slab_Å": {"B–Mo": "2.16 to 2.82", "H–Mo": "1.92 to 1.98"}, "to_the_nearest_other_copy_Å": "1.68 to 3.58", "contacts_of_bonding_length_between_copies": {"B–B": 4}, "mean_bader_charge_e": -0.65, "work_function_eV": 4.76, "largest_move_of_a_slab_atom_Å": 0.24, "the_last_copy_is_bonded": "B to 4 Mo; H to 1 Mo", "the_last_copy's_wavenumbers_cm-1": "384 496 575 688 1188 1908", "structure_Å": "B 2.52 6.12 0.49; H 2.03 5.73 1.58; B 6.57 4.02 0.74; H 7.26 3.38 1.62; B 1.70 2.08 0.49; H 1.44 2.65 1.58; B 8.46 0.47 0.72; H 8.25 -0.44 1.60; B -4.43 8.34 0.76; H -3.75 7.67 1.62; B 10.01 1.14 0.74; H 10.73 0.54 1.63; B -0.60 8.21 0.77; H -1.41 7.76 1.66; B -0.52 9.88 0.70; H -1.16 10.51 1.63; B 5.74 7.83 0.76; H 5.57 6.91 1.64; B 4.96 3.52 0.73; H 4.63 2.66 1.64"}}, {"copies": 14, "per_nm²": 11.6, "each_further_copy_eV": {"rev-vdW-DF2": -2.05, "r²SCAN+rVV10": -2.11, "optB88-vdW": -1.82, "RPBE": -1.63, "range": "0.48 eV, 25% of their mean size (0.29 eV without RPBE)", "signs": "agree"}, "mean_of_all_copies_eV": {"rev-vdW-DF2": -2.18, "r²SCAN+rVV10": -2.29, "optB88-vdW": -1.98, "RPBE": -1.81}, "in_rev-vdW-DF2": {"copies_by_their_bonds": {"B to 4 Mo; H to 1 Mo": 12, "B to 6 Mo; H to 1 Mo": 1, "B to 3 Mo": 1}, "bonds_to_the_slab_Å": {"B–Mo": "2.18 to 2.80", "H–Mo": "1.91 to 1.97"}, "to_the_nearest_other_copy_Å": "1.66 to 1.76", "contacts_of_bonding_length_between_copies": {"B–B": 8}, "mean_bader_charge_e": -0.56, "work_function_eV": 4.85, "largest_move_of_a_slab_atom_Å": 0.32, "the_last_copy_is_bonded": "B to 4 Mo; H to 1 Mo", "the_last_copy's_wavenumbers_cm-1": "381 494 619 697 1150 1952", "structure_Å": "B -1.09 5.43 0.71; H -0.45 4.81 1.62; B 5.92 7.94 0.74; H 5.78 6.99 1.61; B 8.44 0.43 0.70; H 8.11 -0.39 1.65; B 3.07 7.02 0.72; H 3.73 6.40 1.63; B -4.25 8.42 0.77; H -3.52 7.89 1.69; B -0.77 9.21 0.61; H -1.08 10.16 1.46; B 9.99 1.07 0.76; H 10.70 0.44 1.65; B 2.18 1.04 0.76; H 3.05 1.31 1.67; B 0.95 2.16 0.70; H 1.07 3.07 1.62; B -0.19 7.72 1.35; H -0.27 7.36 2.50; B 1.44 6.56 0.86; H 1.47 5.56 1.66; B 9.09 4.94 0.73; H 8.97 4.01 1.63; B 5.00 3.60 0.75; H 5.19 4.55 1.63; B 6.29 2.53 0.75; H 7.16 2.76 1.67"}}, {"copies": 17, "per_nm²": 14.1, "each_further_copy_eV": {"rev-vdW-DF2": -1.24, "r²SCAN+rVV10": -1.27, "optB88-vdW": -1.04, "RPBE": -0.9, "range": "0.37 eV, 33% of their mean size (0.23 eV without RPBE)", "signs": "agree"}, "mean_of_all_copies_eV": {"rev-vdW-DF2": -2.01, "r²SCAN+rVV10": -2.11, "optB88-vdW": -1.81, "RPBE": -1.65}, "in_rev-vdW-DF2": {"copies_by_their_bonds": {"B to 4 Mo; H to 1 Mo": 12, "B to 4 Mo": 2, "B to 6 Mo; H to 1 Mo": 1, "B to 1 Mo": 1, "B to 3 Mo": 1}, "bonds_to_the_slab_Å": {"B–Mo": "2.14 to 2.81", "H–Mo": "1.91 to 2.09"}, "to_the_nearest_other_copy_Å": "1.66 to 1.76", "contacts_of_bonding_length_between_copies": {"B–B": 14, "B–H": 2}, "mean_bader_charge_e": -0.48, "work_function_eV": 4.56, "largest_move_of_a_slab_atom_Å": 0.43, "the_last_copy_is_bonded": "B to 4 Mo; H to 1 Mo", "the_last_copy's_wavenumbers_cm-1": "383 483 629 726 1157 1914", "structure_Å": "B 5.85 7.98 0.93; H 5.34 8.82 1.78; B -4.34 8.59 0.66; H -3.58 9.38 1.29; B 7.11 6.88 0.93; H 8.02 6.53 1.75; B 2.23 2.50 0.75; H 2.88 1.76 1.59; B 3.13 6.84 0.68; H 3.86 6.33 1.63; B 3.38 9.80 0.69; H 2.61 9.41 1.65; B 6.63 4.23 0.83; H 7.68 4.26 1.64; B 5.01 3.74 1.14; H 4.83 3.73 2.51; B 0.54 2.13 0.92; H 0.44 1.16 1.75; B -1.44 4.82 0.58; H -1.90 5.69 1.44; B 9.57 1.23 0.68; H 8.95 1.79 1.65; B -0.28 9.87 0.72; H -1.08 10.41 1.60; B -0.63 8.24 0.75; H -1.45 7.89 1.69; B 5.15 2.47 2.35; H 4.66 1.88 3.27; B -0.89 3.41 1.41; H -1.08 3.10 2.56; B 6.30 2.50 1.02; H 6.44 2.28 2.41; B 1.56 6.30 0.76; H 1.32 5.43 1.67"}}, {"copies": 21, "per_nm²": 17.5, "each_further_copy_eV": {"rev-vdW-DF2": -1.32, "r²SCAN+rVV10": -1.29, "optB88-vdW": -1.23, "RPBE": -1.04, "range": "0.28 eV, 23% of their mean size (0.09 eV without RPBE)", "signs": "agree"}, "mean_of_all_copies_eV": {"rev-vdW-DF2": -1.88, "r²SCAN+rVV10": -1.95, "optB88-vdW": -1.7, "RPBE": -1.53}, "in_rev-vdW-DF2": {"copies_by_their_bonds": {"B to 3 Mo": 8, "B to 4 Mo; H to 1 Mo": 5, "B to 1 Mo": 4, "B to 4 Mo": 3, "B to 5 Mo; H to 1 Mo": 1}, "bonds_to_the_slab_Å": {"B–Mo": "2.23 to 2.80", "H–Mo": "1.91 to 1.98"}, "to_the_nearest_other_copy_Å": "1.66 to 1.81", "contacts_of_bonding_length_between_copies": {"B–B": 21, "B–H": 8}, "mean_bader_charge_e": -0.36, "work_function_eV": 4.68, "largest_move_of_a_slab_atom_Å": 0.36, "the_last_copy_is_bonded": "B to 1 Mo", "the_last_copy's_wavenumbers_cm-1": "547 588 645 760 927 2549", "structure_Å": "B 3.50 9.77 0.71; H 2.73 9.37 1.66; B 5.68 8.07 1.18; H 5.19 8.15 2.29; B 2.86 6.00 0.69; H 3.75 6.02 1.61; B 0.79 7.69 2.30; H 1.22 8.19 3.30; B 1.32 6.46 1.16; H 0.89 6.37 2.42; B 9.70 1.20 0.70; H 9.06 1.82 1.61; B -4.46 8.52 0.86; H -3.39 8.61 1.62; B 6.97 6.83 1.00; H 7.40 6.42 2.28; B 4.95 3.54 1.06; H 4.45 3.86 2.31; B -0.52 8.10 1.16; H -0.54 7.68 2.43; B 1.97 0.99 1.18; H 2.17 0.49 2.27; B 0.73 2.21 1.10; H 0.13 2.22 2.32; B 6.59 4.19 1.11; H 7.08 4.52 2.34; B 6.37 2.46 1.11; H 6.58 1.87 2.16; B -0.03 3.52 2.17; H 0.37 4.03 3.18; B -2.25 5.24 0.70; H -2.23 6.11 1.66; B 2.41 2.73 1.08; H 2.64 3.29 2.32; B -0.93 9.65 0.70; H -1.26 10.45 1.64; B -1.25 3.95 0.95; H -1.32 3.43 2.24; B 3.82 2.74 2.24; H 4.03 2.11 3.23; B 6.38 5.63 2.22; H 5.73 5.75 3.22"}}, {"copies": 24, "per_nm²": 20.0, "each_further_copy_eV": {"rev-vdW-DF2": -1.21, "r²SCAN+rVV10": -1.22, "optB88-vdW": -0.96, "RPBE": -0.77, "range": "0.45 eV, 43% of their mean size (0.26 eV without RPBE)", "signs": "agree"}, "mean_of_all_copies_eV": {"rev-vdW-DF2": -1.8, "r²SCAN+rVV10": -1.86, "optB88-vdW": -1.61, "RPBE": -1.44}, "in_rev-vdW-DF2": {"copies_by_their_bonds": {"B to 3 Mo": 10, "B to 4 Mo; H to 1 Mo": 6, "B to 1 Mo": 5, "B to 4 Mo": 3}, "bonds_to_the_slab_Å": {"B–Mo": "2.21 to 2.78", "H–Mo": "1.90 to 1.99"}, "to_the_nearest_other_copy_Å": "1.64 to 1.82", "contacts_of_bonding_length_between_copies": {"B–H": 10, "B–B": 27}, "mean_bader_charge_e": -0.32, "work_function_eV": 4.62, "largest_move_of_a_slab_atom_Å": 0.37, "the_last_copy_is_bonded": "B to 3 Mo", "the_last_copy's_wavenumbers_cm-1": "392 469 543 875 984 2492", "structure_Å": "B -0.58 8.27 0.97; H -0.43 8.11 2.42; B 3.65 9.73 0.70; H 2.86 9.31 1.63; B 2.89 5.47 0.73; H 3.73 5.77 1.64; B -1.82 9.50 1.08; H -1.94 9.53 2.51; B 0.01 3.45 2.24; H 0.48 3.98 3.21; B -2.49 5.11 0.84; H -2.89 5.98 1.71; B 5.45 8.00 1.20; H 4.97 8.04 2.31; B 6.39 2.43 1.18; H 6.59 1.91 2.25; B 9.73 1.18 0.72; H 9.07 1.79 1.63; B -1.26 3.98 1.06; H -1.27 3.44 2.34; B -4.60 8.56 1.14; H -4.15 8.86 2.42; B 2.41 2.66 1.11; H 2.64 3.17 2.37; B 3.83 2.64 2.26; H 4.04 1.99 3.25; B 6.86 6.89 1.13; H 7.22 6.45 2.40; B 6.56 4.17 1.13; H 7.03 4.52 2.37; B 0.69 2.22 1.10; H 0.14 2.17 2.36; B 6.28 5.58 2.26; H 5.59 5.65 3.23; B 1.91 0.96 1.12; H 2.18 0.53 2.41; B 4.95 3.45 1.07; H 4.44 3.76 2.34; B -4.77 9.98 2.27; H -5.46 10.17 3.23; B -0.22 9.97 0.73; H 0.86 10.07 1.47; B -1.70 8.28 2.35; H -2.25 7.65 3.21; B 1.63 6.53 0.72; H 1.79 7.42 1.66; B -0.78 5.69 1.16; H -0.60 6.01 2.31"}}, {"copies": 27, "per_nm²": 22.5, "each_further_copy_eV": {"rev-vdW-DF2": -0.76, "r²SCAN+rVV10": -0.73, "optB88-vdW": -0.61, "RPBE": -0.43, "range": "0.33 eV, 52% of their mean size (0.15 eV without RPBE)", "signs": "agree"}, "mean_of_all_copies_eV": {"rev-vdW-DF2": -1.68, "r²SCAN+rVV10": -1.74, "optB88-vdW": -1.5, "RPBE": -1.32}, "in_rev-vdW-DF2": {"copies_by_their_bonds": {"B to 3 Mo": 10, "B to 1 Mo": 8, "B to 4 Mo": 6, "B to 4 Mo; H to 1 Mo": 2, "B to 4 Mo; H to 2 Mo": 1}, "bonds_to_the_slab_Å": {"B–Mo": "2.23 to 2.77", "H–Mo": "1.91 to 1.96"}, "to_the_nearest_other_copy_Å": "1.64 to 1.83", "contacts_of_bonding_length_between_copies": {"B–B": 34, "B–H": 14}, "mean_bader_charge_e": -0.28, "work_function_eV": 4.71, "largest_move_of_a_slab_atom_Å": 0.41, "the_last_copy_is_bonded": "B to 3 Mo", "the_last_copy's_wavenumbers_cm-1": "488 547 697 905 1337 1976", "structure_Å": "B 5.63 7.97 1.19; H 5.21 8.11 2.32; B 2.91 5.43 0.98; H 3.12 5.25 2.37; B 3.26 7.18 0.89; H 3.45 7.42 2.31; B -4.45 8.53 1.12; H -4.05 8.82 2.42; B 6.35 2.49 1.08; H 6.45 2.00 2.34; B -2.37 5.08 0.71; H -2.27 5.99 1.60; B 3.82 2.61 2.30; H 4.06 1.96 3.27; B 7.75 2.00 2.16; H 8.22 2.52 3.14; B 1.93 5.74 2.52; H 1.33 5.16 3.36; B -4.67 9.93 2.28; H -5.36 10.09 3.25; B 2.18 7.47 2.34; H 1.80 8.39 3.01; B -1.72 8.17 2.29; H -2.23 7.56 3.19; B 2.38 2.63 1.16; H 2.63 3.11 2.43; B -1.38 3.75 1.01; H -1.48 3.14 2.22; B 9.65 -0.01 0.68; H 10.49 0.13 1.63; B 1.56 6.55 1.00; H 0.25 6.01 1.02; B 8.25 0.80 0.96; H 7.87 0.73 2.28; B -1.81 9.44 1.05; H -2.01 9.42 2.46; B -0.51 8.29 0.99; H -0.44 7.98 2.37; B 1.95 0.94 1.15; H 2.24 0.52 2.42; B -0.20 3.32 2.25; H 0.05 3.70 3.36; B 0.67 2.17 1.12; H 0.05 2.04 2.31; B -0.16 10.01 1.11; H 0.10 10.27 2.27; B 6.29 5.61 2.25; H 5.61 5.72 3.23; B 6.52 4.23 1.08; H 7.00 4.52 2.35; B 6.98 6.85 1.10; H 7.33 6.37 2.36; B 4.91 3.49 1.11; H 4.46 3.74 2.41"}}, {"copies": 28, "per_nm²": 23.3, "each_further_copy_eV": {"rev-vdW-DF2": 6.55, "r²SCAN+rVV10": 7.02, "optB88-vdW": 6.43, "RPBE": 6.91, "range": "0.59 eV, 9% of their mean size (0.59 eV without RPBE)", "signs": "agree"}, "mean_of_all_copies_eV": {"rev-vdW-DF2": -1.39, "r²SCAN+rVV10": -1.42, "optB88-vdW": -1.21, "RPBE": -1.03}, "in_rev-vdW-DF2": {"copies_by_their_bonds": {"B to 1 Mo": 9, "B to 2 Mo": 6, "B to 3 Mo": 5, "B to 5 Mo; H to 1 Mo": 3, "B to 4 Mo": 3, "B to 6 Mo": 1, "B to 4 Mo; H to 1 Mo": 1}, "bonds_to_the_slab_Å": {"B–Mo": "2.13 to 2.78", "H–Mo": "1.92 to 1.98"}, "to_the_nearest_other_copy_Å": "1.62 to 1.84", "contacts_of_bonding_length_between_copies": {"B–B": 35, "B–H": 15}, "mean_bader_charge_e": -0.25, "work_function_eV": 4.53, "largest_move_of_a_slab_atom_Å": 0.62, "the_last_copy_is_bonded": "B to 3 Mo", "the_last_copy's_wavenumbers_cm-1": "362 532 675 751 1305 1932", "structure_Å": "B 5.74 1.71 1.94; H 5.42 1.59 3.12; B -1.34 9.01 0.55; H -1.65 8.23 1.53; B 1.01 7.44 1.62; H 0.49 7.89 2.81; B 8.34 0.81 0.81; H 7.97 0.79 2.15; B 7.49 1.93 1.89; H 8.01 2.27 3.14; B 2.38 0.36 1.54; H 2.93 0.36 2.61; B 4.13 2.69 1.84; H 3.42 2.55 2.78; B 3.70 9.90 0.92; H 3.66 9.69 2.32; B 5.43 3.37 1.01; H 6.61 3.92 1.37; B 0.31 5.93 1.63; H -0.29 5.60 2.79; B 2.03 1.76 0.50; H 1.69 1.50 1.75; B -4.17 8.90 1.51; H -4.31 8.63 2.82; B -3.79 7.43 2.56; H -3.11 7.24 3.53; B 8.48 3.31 2.50; H 7.97 4.28 2.95; B 2.87 7.07 0.92; H 4.06 7.28 1.45; B 2.89 5.38 0.69; H 2.43 6.13 1.73; B 4.77 10.34 2.30; H 5.40 9.82 3.19; B 11.01 1.82 1.73; H 10.24 1.28 2.77; B 4.21 4.51 1.68; H 3.73 4.76 2.75; B 10.12 3.40 1.74; H 9.63 3.39 3.04; B -1.71 4.93 0.72; H -2.15 5.81 1.59; B 6.54 7.82 0.48; H 6.23 8.76 1.48; B 6.90 6.41 1.48; H 6.85 6.83 2.78; B -0.03 3.28 2.21; H 0.30 2.12 2.62; B 5.96 4.93 1.90; H 6.07 4.82 3.09; B 0.68 4.66 2.70; H 1.54 4.87 3.52; B 0.90 9.05 2.37; H 1.67 9.44 3.22; B 5.74 -0.15 1.30; H 5.67 -0.55 2.63"}}], "denser_layers": "The search stopped at our limit of 24 copies a nm². Beyond 27 in the cell further copies bind over 3.5 eV more weakly than a lone one in rev-vdW-DF2, so those rows are forced packings. A real layer may saturate well before that.", "unevenness": "In rev-vdW-DF2 these counts lie above patches of a thinner and a denser layer: 3 (0.38 eV a cell). Either the copies gather into islands, or the cell or the search missed a lower arrangement.", "lower_structures": ["In rev-vdW-DF2, with 28 in the cell, a start in which a copy broke up ended 0.78 eV a cell lower, so that layer is at best metastable."], "whether_the_methods_agree_on_further_copies": {"margin_eV": 0.05, "on_each_member's_sign": {"agree": 10, "disagree": 0}, "on_each_pair's_order": {"agree": 42, "disagree": 0, "too_close_to_tell": 3}}, "run_times": ["a search for a fragment's layers with the learned potential PET-MAD (140 atoms): 4,817 s on 16 vCPUs (AMD EPYC).", "anneals by molecular dynamics, and relaxations with a learned potential, and not DFT, 10 runs (86 to 140 atoms): 88 to 161 s each on one shared H100.", "relaxations with a learned potential, and not DFT, 10 runs (86 to 140 atoms): 1 to 3 s each on one shared H100.", "rev-vdW-DF2 relaxation of a slab in our DFT code, 41 runs (84 to 140 atoms): 71 to 861 s each on 16 vCPUs (AMD EPYC, Intel Xeon).", "rev-vdW-DF2 single point on a slab in our DFT code, with a search for lower electronic states, 12 runs (84 to 140 atoms): 73 to 1,309 s each on 16 vCPUs (AMD EPYC, Intel Xeon).", "r²SCAN+rVV10 single point on a slab in our DFT code, with a search for lower electronic states, 11 runs (84 to 140 atoms): 220 to 446 s each on 16 vCPUs (AMD EPYC, Intel Xeon).", "optB88-vdW single point on a slab in our DFT code, with a search for lower electronic states, 11 runs (84 to 140 atoms): 70 to 387 s each on 16 vCPUs (AMD EPYC, Intel Xeon).", "RPBE single point on a slab in our DFT code, with a search for lower electronic states, 11 runs (84 to 140 atoms): 66 to 262 s each on 16 vCPUs (AMD EPYC, Intel Xeon).", "rev-vdW-DF2 force constants of an adsorbate by finite differences in our DFT code, 10 runs (86 to 140 atoms): 344 to 1,143 s each on 16 vCPUs (AMD EPYC, Intel Xeon)."]}